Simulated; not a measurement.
{"formula": "MnSnBr4", "space_group": "C2/m", "property": "altermagnetism and spin splitting", "method": {"name": "r²SCAN+U+rVV10 (U = 1.7 eV on Mn)", "program": "dft", "known_error": "Its classing of a given order agreed with a second analysis for all 137 antiferromagnets in our tests, so it is as sure as the calculated order and structure."}, "notes": ["The values leave out spin–orbit coupling.", "The remaining notes are on the crystal's structure and ground state.", "In our tests on five chlorides and bromides, the gap in r²SCAN with a U was up to 1.5 eV too narrow.", "r²SCAN+U+rVV10 can choose the wrong magnetic order, or give one to a crystal that really has none."], "values": {"is_altermagnet": false, "largest_spin_moment_within_a_sphere_μB": 4.57}, "structure": {"cell": {"a": 14.281, "b": 4.029, "c": 7.253, "beta": 118.82}, "sites": [["Mn", "2a", 0, 0, 0], ["Sn", "2d", 0, 0.5, 0.5], ["Br", "4i", 0.1278, 0, 0.8237], ["Br", "4i", 0.3777, 0, 0.7368]], "relaxed_in": "r²SCAN+U+rVV10 (U = 1.7 eV on Mn)", "starting_structure": "a calculated one from the Alexandria database"}, "ground_state": {"method": "r²SCAN+U+rVV10", "program": "dft", "energy_above_hull_meV_per_atom": 43, "magnetic_order": "antiferromagnetic"}, "notes_on_the_results": {"notes": ["In the calculated order, spins are parallel out to 4.03 Å, and opposed in all of the Mn–Mn pairs at 7.25 Å and in all at 7.42 Å. The real crystal's pattern can be another.", "It isn't an altermagnet, since a translation takes one spin's atoms to the other's, which makes the two spins' bands the same at every k-point. None of the orders that were searched is one."]}}